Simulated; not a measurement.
{"formula": "C10H24N2NiO6", "space_group": "C2", "property": "Bader charges", "method": {"name": "r²SCAN+rVV10, with Bader's analysis of the density", "program": "our DFT code", "known_error": "In our tests on over 100 crystals, our DFT code's and VASP's mean charges of an element differed by 0.01 e in the median, and by about 0.3 e at most, in perchlorates, where our DFT code's match a calculation with all the electrons."}, "notes": ["Sites are numbered by element in the order of the structure's list, and are given only where an element's atoms differ by 0.05 e or more.", "A Bader charge is not an oxidation state: in a salt it's usually smaller, and in an alloy it also counts how the atoms share the space.", "Our own script averages the atoms' charges, and gives any maximum of the density on a bond between two like atoms of a non-metal or metalloid to those atoms.", "The remaining notes are on the crystal's structure and ground state.", "Without a U, the gap in r²SCAN+rVV10 of a compound with moments on an open d shell can be several times too narrow.", "r²SCAN+rVV10 can choose the wrong magnetic order, or give one to a crystal that really has none."], "caution": "The crystal's structure or ground state is in some doubt; see the notes after the results.", "values": {"mean_charges_e": {"N": -1.13, "H": 0.19, "Ni": 1.31, "C": 0.41, "O": -1.27}, "charges_of_unlike_sites_e": {"H1": 0.01, "H2": 0.01, "H3": 0.0, "H4": 0.64, "H5": 0.02, "H6": 0.4, "H7": 0.02, "H8": 0.0, "H9": 0.0, "H10": 0.64, "H11": 0.06, "H12": 0.44, "C1": 1.71, "C2": -0.03, "C3": 0.33, "C4": 0.07, "C5": -0.02}, "mean_basin_volumes_Å3": {"N": 12.2, "H": 5.7, "Ni": 9.0, "C": 7.7, "O": 17.0}}, "structure": {"cell": {"a": 9.613, "b": 6.346, "c": 12.827, "beta": 110.71}, "sites": [["N", "4c", 0.1583, 0.0007, 0.1587], ["H", "4c", 0.0511, 0.9904, 0.4377], ["H", "4c", 0.036, 0.1303, 0.3159], ["H", "4c", 0.0704, 0.8989, 0.6932], ["H", "4c", 0.0891, 0.3355, 0.901], ["H", "4c", 0.093, 0.3502, 0.6035], ["H", "4c", 0.128, 0.1265, 0.1951], ["H", "4c", 0.1592, 0.6823, 0.3734], ["H", "4c", 0.1687, 0.4378, 0.5039], ["H", "4c", 0.1771, 0.6005, 0.6174], ["H", "4c", 0.2297, 0.2286, -0.0057], ["H", "4c", 0.2407, 0.703, 0.2159], ["H", "4c", 0.2664, 0.0251, 0.1659], ["Ni", "2a", 0, 0.0017, 0], ["C", "4c", -0.0063, 0.6848, 0.8432], ["C", "4c", 0.0379, 0.9716, 0.3501], ["C", "4c", 0.1498, 0.805, 0.218], ["C", "4c", 0.1655, 0.8395, 0.3404], ["C", "4c", 0.1848, 0.4372, 0.5926], ["O", "4c", 0.0135, 0.5136, 0.8016], ["O", "4c", 0.0852, 0.7637, 0.9317], ["O", "4c", 0.125, 0.209, 0.9474]], "relaxed_in": "r²SCAN+rVV10", "starting_structure": "a measured one from the Crystallography Open Database"}, "ground_state": {"method": "r²SCAN+rVV10", "program": "our DFT code", "energy_above_hull_meV_per_atom": 65, "magnetic_order": "ferromagnetic", "kind_of_order_is_decided_in_this_method": false}, "notes_on_the_results": {"notes": ["The basins leave out 5% of the cell, where the density is under 0.001 electrons per bohr³.", "The remaining notes are on the crystal's structure and ground state.", "Its volume ends 5% smaller than in the measured structure from which it began. The calculation leaves out thermal and zero-point expansion.", "The magnetic order is undecided, since the lowest states are too close to rank with confidence.", "The gap depends on the order: in r²SCAN+rVV10 and on the same k-points, another state, with opposed spins and no net moment, has a gap that is 0.06 eV wider."]}, "run_times": {"this_property": ["Our DFT code, r²SCAN+rVV10 single point with Bader charges (43 atoms, 120 k-points, spin-polarised): 77 s on 16 vCPUs (AMD EPYC)."]}}